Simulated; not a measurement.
{"series": "The Rh–Si system: Hall coefficients", "what_changes": "the structure, and the share of Si where the formulas differ", "about": "These values are gathered from the members' own records, and the series may have further members that aren't given here. A pair of members is compared in the methods that have both. The methods disagree on it if two put it in opposite orders, each by more than any stated margin, and it's otherwise too close to tell if one is within that margin. Signs are counted likewise. A percentage is null where the mean size is within the margin. Agreement between methods doesn't show that they're right.", "quantities": [{"quantity": "the mean weak-field Hall coefficient at 295 K, for equal mean free paths, in 1e-10 m³/C", "methods_and_checks": ["Plane-wave PAW DFT, on perfect crystals at zero pressure, some of which may really be disordered, or stable only at another pressure or temperature. The main method is r²SCAN. Every method takes the main one's 0 K lattice. The transport is semiclassical, and the scattering isn't calculated: all states are assumed to have equal paths. The mean is a third of the Hall tensor's trace, and is negative for electrons. Our Hall coefficients missed their lab check, which was fixed beforehand for equal paths. In 15 nonmagnetic compounds at room temperature, two of them silicides and none an aluminide, the main method's differed from the measured ones by a median 59%, with one sign wrong, and 5 of 14 elements' signs were wrong too. For equal times the compounds' differed by 57%, with no sign wrong. With the phonons' own scattering they differed by 39%, with no sign wrong, in the 14 that gave a value. Most of the measurements are of films or were read off figures, and three doubtful ones were left out. Other studies of three of our worst misses, which we looked for only afterwards, differ from those used by up to tenfold and lie nearer to ours, so these figures may overstate our errors up to twofold."], "members": [{"member": "Rh2Si (Pnma)", "note": "In HSE06 the program warned of a possible lower state, with a gap or unpaired spins, though true metals can get that warning too. None was searched for. In r²SCAN its bands' parts of the mean Hall coefficient for equal paths nearly cancel, so unequal scattering could change even its sign.", "r²SCAN": -1.69, "PBEsol": -1.74, "LAK": -1.63, "HSE06": -2.02, "r²SCAN with spin–orbit coupling": -1.72}, {"member": "Rh5Si3 (Pbam)", "note": "In HSE06 the program warned of a possible lower state, with a gap or unpaired spins, though true metals can get that warning too. None was searched for.", "r²SCAN": 1.78, "PBEsol": 1.71, "LAK": 1.76, "HSE06": 1.47, "r²SCAN with spin–orbit coupling": 2.24}, {"member": "RhSi (P2_1/c)", "note": "In HSE06 its Fermi surface is small, so a slight shift of its bands or slight doping could change these values greatly. In r²SCAN its bands' parts of the mean Hall coefficient for equal paths nearly cancel, so unequal scattering could change even its sign.", "r²SCAN": 9.2, "PBEsol": 8.09, "LAK": 9.14, "HSE06": 23.3, "r²SCAN with spin–orbit coupling": 9.01}, {"member": "RhSi (P2_13)", "note": "The mean Hall coefficient's sign depends on the scattering: r²SCAN's for equal paths is the opposite of that for equal times and the phonons' own scattering in r²SCAN, and so may be wrong. In r²SCAN its bands' parts of the mean Hall coefficient for equal paths nearly cancel, so unequal scattering could change even its sign. In PBEsol the Hall tensor's terms change sharply with energy, which our row of energies may not resolve, so at 295 K it may be 10% off or more.", "r²SCAN": 1.48, "PBEsol": 3.86, "LAK": -1.06, "HSE06": -8.2, "r²SCAN with spin–orbit coupling": -0.453}, {"member": "RhSi (Pnma)", "note": "The mean Hall coefficient's sign depends on the scattering: r²SCAN's for equal paths is the opposite of that for equal times and the phonons' own scattering in r²SCAN, and so may be wrong. In r²SCAN its bands' parts of the mean Hall coefficient for equal paths nearly cancel, so unequal scattering could change even its sign. In r²SCAN its ρλ differs 6.9-fold between directions, so a polycrystal's Hall coefficient can lie far from this mean. In r²SCAN and PBEsol the Hall tensor's terms change sharply with energy, which our row of energies may not resolve, so at 295 K it may be 10% off or more.", "r²SCAN": -0.758, "PBEsol": -1.07, "LAK": -0.716, "HSE06": -1.02, "r²SCAN with spin–orbit coupling": 0.107}], "agreement": {"margin": 0.05, "all methods": {"on_each_member's_sign": {"agree": 3, "disagree": 2}, "on_each_pair's_order": {"agree": 7, "disagree": 3}}, "PBEsol against r²SCAN": {"on_each_member's_sign": {"agree": 5, "disagree": 0}, "on_each_pair's_order": {"agree": 9, "disagree": 1}, "mean_difference": 0.168, "mean_absolute_difference_as_percent_of_the_mean_size": 26.3, "mean_absolute_difference_in_changes_between_members_as_percent_of_their_mean_size": 29.8}, "LAK against r²SCAN": {"on_each_member's_sign": {"agree": 4, "disagree": 1}, "on_each_pair's_order": {"agree": 9, "disagree": 1}, "mean_difference": -0.504, "mean_absolute_difference_as_percent_of_the_mean_size": 18.3, "mean_absolute_difference_in_changes_between_members_as_percent_of_their_mean_size": 21.8}, "HSE06 against r²SCAN": {"on_each_member's_sign": {"agree": 4, "disagree": 1}, "on_each_pair's_order": {"agree": 8, "disagree": 2}, "mean_difference": 0.704, "mean_absolute_difference_as_percent_of_the_mean_size": 165.6, "mean_absolute_difference_in_changes_between_members_as_percent_of_their_mean_size": 195.9}, "r²SCAN with spin–orbit coupling against r²SCAN": {"on_each_member's_sign": {"agree": 3, "disagree": 2}, "on_each_pair's_order": {"agree": 9, "disagree": 1}, "mean_difference": -0.166, "mean_absolute_difference_as_percent_of_the_mean_size": 23.3, "mean_absolute_difference_in_changes_between_members_as_percent_of_their_mean_size": 25.7}}}, {"quantity": "the mean weak-field Hall coefficient at 295 K, for equal relaxation times, in 1e-10 m³/C", "methods_and_checks": ["Plane-wave PAW DFT, on perfect crystals at zero pressure, some of which may really be disordered, or stable only at another pressure or temperature. The main method is r²SCAN. Every method takes the main one's 0 K lattice. The transport is semiclassical, and the scattering isn't calculated: all states are assumed to have equal times. The mean is a third of the Hall tensor's trace, and is negative for electrons. Our Hall coefficients missed their lab check, which was fixed beforehand for equal paths. In 15 nonmagnetic compounds at room temperature, two of them silicides and none an aluminide, the main method's differed from the measured ones by a median 59%, with one sign wrong, and 5 of 14 elements' signs were wrong too. For equal times the compounds' differed by 57%, with no sign wrong. With the phonons' own scattering they differed by 39%, with no sign wrong, in the 14 that gave a value. Most of the measurements are of films or were read off figures, and three doubtful ones were left out. Other studies of three of our worst misses, which we looked for only afterwards, differ from those used by up to tenfold and lie nearer to ours, so these figures may overstate our errors up to twofold."], "members": [{"member": "Rh2Si (Pnma)", "note": "In HSE06 the program warned of a possible lower state, with a gap or unpaired spins, though true metals can get that warning too. None was searched for. In r²SCAN its bands' parts of the mean Hall coefficient for equal paths nearly cancel, so unequal scattering could change even its sign.", "r²SCAN": -1.59, "PBEsol": -1.5, "LAK": -1.59, "HSE06": -2.47, "r²SCAN with spin–orbit coupling": -1.92}, {"member": "Rh5Si3 (Pbam)", "note": "In HSE06 the program warned of a possible lower state, with a gap or unpaired spins, though true metals can get that warning too. None was searched for.", "r²SCAN": 1.0, "PBEsol": 0.803, "LAK": 1.1, "HSE06": 1.02, "r²SCAN with spin–orbit coupling": 0.868}, {"member": "RhSi (P2_1/c)", "note": "In HSE06 its Fermi surface is small, so a slight shift of its bands or slight doping could change these values greatly. In r²SCAN its bands' parts of the mean Hall coefficient for equal paths nearly cancel, so unequal scattering could change even its sign.", "r²SCAN": 18.2, "PBEsol": 15.2, "LAK": 22.5, "HSE06": 50.3, "r²SCAN with spin–orbit coupling": 18.9}, {"member": "RhSi (P2_13)", "note": "The mean Hall coefficient's sign depends on the scattering: r²SCAN's for equal paths is the opposite of that for equal times and the phonons' own scattering in r²SCAN, and so may be wrong. In r²SCAN its bands' parts of the mean Hall coefficient for equal paths nearly cancel, so unequal scattering could change even its sign. In PBEsol the Hall tensor's terms change sharply with energy, which our row of energies may not resolve, so at 295 K it may be 10% off or more.", "r²SCAN": -44.7, "PBEsol": -41.2, "LAK": -46.3, "HSE06": -71.6, "r²SCAN with spin–orbit coupling": -48.0}, {"member": "RhSi (Pnma)", "note": "The mean Hall coefficient's sign depends on the scattering: r²SCAN's for equal paths is the opposite of that for equal times and the phonons' own scattering in r²SCAN, and so may be wrong. In r²SCAN its bands' parts of the mean Hall coefficient for equal paths nearly cancel, so unequal scattering could change even its sign. In r²SCAN its ρλ differs 6.9-fold between directions, so a polycrystal's Hall coefficient can lie far from this mean. In r²SCAN and PBEsol the Hall tensor's terms change sharply with energy, which our row of energies may not resolve, so at 295 K it may be 10% off or more.", "r²SCAN": 2.35, "PBEsol": 1.75, "LAK": 2.38, "HSE06": 1.63, "r²SCAN with spin–orbit coupling": 3.4}], "agreement": {"margin": 0.05, "all methods": {"on_each_member's_sign": {"agree": 5, "disagree": 0}, "on_each_pair's_order": {"agree": 10, "disagree": 0}}, "PBEsol against r²SCAN": {"on_each_member's_sign": {"agree": 5, "disagree": 0}, "on_each_pair's_order": {"agree": 10, "disagree": 0}, "mean_difference": -0.0414, "mean_absolute_difference_as_percent_of_the_mean_size": 10.9, "mean_absolute_difference_in_changes_between_members_as_percent_of_their_mean_size": 10.6}, "LAK against r²SCAN": {"on_each_member's_sign": {"agree": 5, "disagree": 0}, "on_each_pair's_order": {"agree": 10, "disagree": 0}, "mean_difference": 0.566, "mean_absolute_difference_as_percent_of_the_mean_size": 8.9, "mean_absolute_difference_in_changes_between_members_as_percent_of_their_mean_size": 9.2}, "HSE06 against r²SCAN": {"on_each_member's_sign": {"agree": 5, "disagree": 0}, "on_each_pair's_order": {"agree": 10, "disagree": 0}, "mean_difference": 0.724, "mean_absolute_difference_as_percent_of_the_mean_size": 89.4, "mean_absolute_difference_in_changes_between_members_as_percent_of_their_mean_size": 91.6}, "r²SCAN with spin–orbit coupling against r²SCAN": {"on_each_member's_sign": {"agree": 5, "disagree": 0}, "on_each_pair's_order": {"agree": 10, "disagree": 0}, "mean_difference": -0.402, "mean_absolute_difference_as_percent_of_the_mean_size": 8.1, "mean_absolute_difference_in_changes_between_members_as_percent_of_their_mean_size": 7.5}}}, {"quantity": "the transverse magnetoresistance at 295 K, in 10 T and for a path of 10 nm, in %", "methods_and_checks": ["Plane-wave PAW DFT, on perfect crystals at zero pressure, some of which may really be disordered, or stable only at another pressure or temperature. The main method is r²SCAN. Every method takes the main one's 0 K lattice. The transport is semiclassical, and the scattering isn't calculated: all states are assumed to have equal paths. It's a mean over three axes at right angles, and has no lab check."], "members": [{"member": "Rh2Si (Pnma)", "note": "In HSE06 the program warned of a possible lower state, with a gap or unpaired spins, though true metals can get that warning too. None was searched for.", "r²SCAN": 3.0, "PBEsol": 3.0, "LAK": 3.0, "HSE06": 2.9, "r²SCAN with spin–orbit coupling": 3.1}, {"member": "Rh5Si3 (Pbam)", "note": "In HSE06 the program warned of a possible lower state, with a gap or unpaired spins, though true metals can get that warning too. None was searched for.", "r²SCAN": 2.8, "PBEsol": 2.8, "LAK": 2.8, "HSE06": 2.8, "r²SCAN with spin–orbit coupling": 2.5}, {"member": "RhSi (P2_1/c)", "note": "In HSE06 its Fermi surface is small, so a slight shift of its bands or slight doping could change these values greatly.", "r²SCAN": 0.99, "PBEsol": 0.96, "LAK": 1.0, "HSE06": 1.4, "r²SCAN with spin–orbit coupling": 1.0}, {"member": "RhSi (P2_13)", "r²SCAN": 1.7, "PBEsol": 1.8, "LAK": 1.6, "HSE06": 1.8, "r²SCAN with spin–orbit coupling": 2.1}, {"member": "RhSi (Pnma)", "r²SCAN": 2.6, "PBEsol": 2.6, "LAK": 2.7, "HSE06": 2.9, "r²SCAN with spin–orbit coupling": 3.1}], "agreement": {"margin": 0.01, "all methods": {"on_each_member's_sign": {"agree": 5, "disagree": 0}, "on_each_pair's_order": {"agree": 8, "disagree": 1, "too_close_to_tell": 1}}, "PBEsol against r²SCAN": {"on_each_member's_sign": {"agree": 5, "disagree": 0}, "on_each_pair's_order": {"agree": 10, "disagree": 0}, "mean_difference": 0.014, "mean_absolute_difference_as_percent_of_the_mean_size": 1.2, "mean_absolute_difference_in_changes_between_members_as_percent_of_their_mean_size": 5.1}, "LAK against r²SCAN": {"on_each_member's_sign": {"agree": 5, "disagree": 0}, "on_each_pair's_order": {"agree": 10, "disagree": 0}, "mean_difference": 0.002, "mean_absolute_difference_as_percent_of_the_mean_size": 1.9, "mean_absolute_difference_in_changes_between_members_as_percent_of_their_mean_size": 8.0}, "HSE06 against r²SCAN": {"on_each_member's_sign": {"agree": 5, "disagree": 0}, "on_each_pair's_order": {"agree": 8, "disagree": 1, "too_close_to_tell": 1}, "mean_difference": 0.142, "mean_absolute_difference_as_percent_of_the_mean_size": 8.2, "mean_absolute_difference_in_changes_between_members_as_percent_of_their_mean_size": 25.8}, "r²SCAN with spin–orbit coupling against r²SCAN": {"on_each_member's_sign": {"agree": 5, "disagree": 0}, "on_each_pair's_order": {"agree": 8, "disagree": 1, "too_close_to_tell": 1}, "mean_difference": 0.142, "mean_absolute_difference_as_percent_of_the_mean_size": 11.8, "mean_absolute_difference_in_changes_between_members_as_percent_of_their_mean_size": 38.9}}}, {"quantity": "the mean weak-field Hall coefficient at 295 K, for the phonons' own scattering, in 1e-10 m³/C", "methods_and_checks": ["Plane-wave PAW DFT, on perfect crystals at zero pressure, some of which may really be disordered, or stable only at another pressure or temperature. The main method is r²SCAN. The linearised Boltzmann equation was solved at 295 K, at each functional's own 0 K lattice and without spin–orbit coupling, with harmonic phonons and their couplings from density-functional perturbation theory. It leaves out thermal expansion, anharmonicity, defects and all other scattering. The mean is a third of the Hall tensor's trace, and is negative for electrons. Our Hall coefficients missed their lab check, which was fixed beforehand for equal paths. In 15 nonmagnetic compounds at room temperature, two of them silicides and none an aluminide, the main method's differed from the measured ones by a median 59%, with one sign wrong, and 5 of 14 elements' signs were wrong too. For equal times the compounds' differed by 57%, with no sign wrong. With the phonons' own scattering they differed by 39%, with no sign wrong, in the 14 that gave a value. Most of the measurements are of films or were read off figures, and three doubtful ones were left out. Other studies of three of our worst misses, which we looked for only afterwards, differ from those used by up to tenfold and lie nearer to ours, so these figures may overstate our errors up to twofold."], "members": [{"member": "RhSi (P2_1/c)", "note": "In HSE06 its Fermi surface is small, so a slight shift of its bands or slight doping could change these values greatly. There's no value in r²SCAN."}, {"member": "RhSi (P2_13)", "r²SCAN": -55.3}, {"member": "RhSi (Pnma)", "note": "In r²SCAN its ρλ differs 6.9-fold between directions, so a polycrystal's Hall coefficient can lie far from this mean.", "r²SCAN": 3.73}]}]}